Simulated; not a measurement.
{"formula": "MoPt2", "space_group": "Immm", "property": "optical response and colour of a metal", "method": {"name": "r²SCAN", "program": "dft", "known_error": "In our tests on 21 metals, its reflectance near 633 nm missed the measured one by 4 percentage points in the median, but by 19 to 28 in copper, TiN and AuAl₂, and in an earlier test by 38 in VN."}, "notes": ["The spectrum is that of independent particles, without local fields or spin–orbit coupling. The free electrons' damping isn't calculated, but taken as 0.1 eV. The transitions between bands are smeared by 0.1 eV, and their lifetimes, which would smooth peaks and dips, are left out.", "A reflectance is a flat surface's at normal incidence, and the colour is that of its mirror reflection in daylight. They and ε are means over polarisations. The film is free-standing and has that mean ε, and the sunlight is AM1.5G. The sphere is far smaller than the wavelength, and a value for a range is a mean over photon energy. The dip is the lowest clear local minimum from 390 to 750 nm, and its place is only rough.", "The lowest plasmon is taken as the first energy at which ε₁ rises through zero with an ε₂ under 2, or under 5 if that zero is sharp. The strongest peak of energy loss can lie far higher. Over 8 eV ε₁ often grazes zero, so the plasmon can be many eV wide, and another zero could have counted. Its energy hasn't been tested against measurement."], "structure": {"cell": {"a": 2.761, "b": 3.952, "c": 8.308}, "sites": [["Mo", "2a", 0, 0, 0], ["Pt", "4i", 0, 0, 0.3367]], "relaxed_in": "r²SCAN", "starting_structure": "a calculated one from the Materials Project"}, "values": {"unscreened_plasma_energy_of_free_electrons_eV": 6.07, "least_unscreened_plasma_energy_over_polarisations_eV": 4.39, "polarisation_of_plasmon_and_onset": "along a", "lowest_plasmon_eV": 12.7, "interband_onset_eV": null, "reflectance_percent": {"450 nm": 67, "550 nm": 63, "633 nm": 60, "650 nm": 60}, "permittivity_at_633_nm": {"ε1": 11, "ε2": 38}, "dip_in_reflectance": {"wavelength_nm": 690, "reflectance_percent": 60}, "interband_ε2": {"0.5 eV": 33, "0.75 eV": 38, "1 eV": 50, "1.25 eV": 44, "1.5 eV": 33, "2 eV": 39, "3 eV": 31, "5 eV": 9.1}, "colour_CIELAB": {"L*": 83, "a*": 1, "b*": -3, "C*": 3}, "sunlight_absorbed_by_an_opaque_piece_percent": 34, "daylight_through_a_10_nm_film_percent": 10, "width_of_hyperbolic_range_eV": 0.02, "absorption_of_a_small_sphere_in_water_um2_per_um3": {"400 to 700 nm": 6.9, "700 to 1350 nm": 3.1}, "mean_interband_ε2_from_800_to_2500_nm": 41}, "ground_state": {"method": "r²SCAN", "program": "dft", "energy_above_hull_meV_per_atom": 0, "magnetic_order": "none"}, "notes_on_the_results": {"notes": ["The free electrons' plasma energy is 6.07 eV (8.0 along a, 5.2 along b and 4.4 along c). The plasmon is given for light polarised along a, where the crystal conducts best. That polarisation's ε₁ first rises through zero at 1.83 eV, but with an ε₂ of 26 that is too damped to count as a plasmon. The lowest zero that is sharp, or has little loss, is the plasmon at 12.70 eV.", "Up to 8 eV, the mean ε₂ of the transitions between bands has local peaks of 51 at 1.1 eV and 42 at 2.1 eV. For light polarised along a, the ε₂ of the transitions between bands is already over 1 at 0.3 eV, the lowest energy that is looked at, so no onset is given. A clear window, in which it stays under 1 just above the plasmon, is looked for only where the plasmon lies under 5 eV.", "At 633 nm, depending on the polarisation, it reflects 58% along a, 59% along b and 64% along c, a contrast of 5 points by the unrounded values.", "The absorption of a small sphere of it in water has no strong, clear peak between 0.5 and 5 eV, but rises to 54 μm² per μm³ by 5 eV. The sphere's plasmon needs ε₁ near −3.5 and a small ε₂.", "From 0.58 eV to 1.83 eV, ε₁ is negative for one polarisation and positive for another, and that is the widest of several such stretches. But to count as hyperbolic it has to be larger in size than ε₂ in both, and no such range is 0.05 eV wide. Within that stretch it comes nearest at 0.75 eV, where ε is −64 + 61i along a, −0.51 + 52i along b and 29 + 28i along c."]}, "run_times": {"this_property": ["r²SCAN single point with independent-particle optics (3 atoms, 1,296 k-points, 30 empty bands): 2.3 min on 4 vCPUs (Intel Xeon 6975P-C)."]}}